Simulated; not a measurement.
{"formula": "NiAu2F8", "space_group": "C2", "property": "magnetic ordering temperature, exchange couplings and magnons", "method": {"name": "r²SCAN+U+rVV10 (U = 2.4 eV on Ni) fit to collinear orders' energies, with a classical Monte Carlo", "program": "The DFT code and UppASD 6.0.2", "known_error": "On oxides and fluorides with a U it was mostly too low, and came within a quarter of the measured ordering temperature for 7 of 9 in our first test but only 1 of 11 in a second, where it gave 0.1 to 2 times the measured one, and it was far too high for a ferromagnetic iodide."}, "notes": ["The couplings are from the energies of collinear orders, with the relaxed crystal held. 10 runs were made, in cells of up to 22 atoms. The k-meshes have 32 to 36 points.", "They are fitted to E = −Σ J e·e over pairs of unit vectors, so a positive J favours parallel spins. There are 5 couplings, out to 7.9 Å, which take in those of longer bonds. They have as many terms as there are energies, so nothing tests the fit.", "The magnons are from linear spin-wave theory without anisotropy.", "The Curie–Weiss temperature is much rougher than an ordering temperature, and can have the wrong sign where couplings compete.", "A coupling's neighbours are the number of such pairs that an atom of its first site has, on average.", "With the same couplings, quantum spins S would have mean-field and Curie–Weiss temperatures (S + 1)/S times as large as these classical ones.", "With a U the couplings and magnons may still be too strong. Classical spins order too low, which can hide that in the temperature.", "The values leave out spin–orbit coupling.", "The remaining notes are on the crystal's structure and ground state.", "In our tests on five chlorides and bromides, the gap in r²SCAN with a U was up to 1.5 eV too narrow. We have tested no fluoride, whose gap may be several eV too narrow.", "With spin–orbit coupling a gap in r²SCAN+U+rVV10 is usually too narrow, so it needn't be nearer the real one than the gap without.", "r²SCAN+U+rVV10 can choose the wrong magnetic order, or give one to a crystal that really has none."], "values": {"neel_temperature_K": 2.1, "mean_field_temperature_K": 3.1, "curie_weiss_temperature_K": -1.5, "model_keeps_the_order": true, "magnon_bandwidth_meV": 1.0, "fastest_magnon_speed_km_per_s": 0.49, "slowest_magnon_speed_km_per_s": 0.14, "mean_spins_with_what_they_induce_μB": {"Ni": 2.0}, "chief_couplings": [{"pair": "Ni–Ni", "distance_Å": 5.1, "neighbours": 2, "spins": "opposed", "J_meV": -0.02}, {"pair": "Ni–Ni", "distance_Å": 5.32, "neighbours": 2, "spins": "parallel", "J_meV": 0.1}, {"pair": "Ni–Ni", "distance_Å": 6.2, "neighbours": 4, "spins": "opposed", "J_meV": -0.14}, {"pair": "Ni–Ni", "distance_Å": 7.37, "neighbours": 4, "spins": "opposed", "J_meV": 0.0}, {"pair": "Ni–Ni", "distance_Å": 7.86, "neighbours": 4, "spins": "parallel", "J_meV": 0.0}]}, "structure": {"cell": {"a": 11.191, "b": 5.324, "c": 5.1, "beta": 92.6}, "sites": [["Ni", "2a", 0, 0, 0], ["Au", "4c", 0.1894, 0.4461, 0.7652], ["F", "4c", 0.0408, 0.2647, 0.7454], ["F", "4c", 0.0924, 0.7566, 0.7872], ["F", "4c", 0.1559, 0.1103, 0.2077], ["F", "4c", 0.221, 0.6434, 0.2714]], "relaxed_in": "r²SCAN+U+rVV10 (U = 2.4 eV on Ni)", "starting_structure": "a calculated one from the Alexandria database"}, "ground_state": {"method": "r²SCAN+U+rVV10", "program": "dft", "energy_above_hull_meV_per_atom": 48, "magnetic_order": "antiferromagnetic"}, "notes_on_the_results": {"notes": ["All of one atom's couplings add up to: Ni +0.81 meV. In such a sum each counts as positive where it favours this order. In the model, parallel spins lie 0.60 meV per spin above this order, with the structure held.", "In the model this order is stable against every small turn, so no spiral, canting or other order lies lower.", "The remaining notes are on the crystal's structure and ground state.", "The crystal lies 48 meV per atom above another structure of this formula, a measured one (COD 1510404) in space group P2_1/c."]}, "run_times": {"this_property": ["r²SCAN+U+rVV10 single point, 10 runs (22 atoms, spin-polarised): from 12 s (36 k-points) to 25 s (32 k-points) on 16 vCPUs (AMD EPYC), summing to 2.7 min.", "UppASD, classical Heisenberg Monte Carlo temperature scan with the model's ground state and spin waves (2 spins and 16 couplings per cell, supercells of some thousands of spins): 31 s on 16 vCPUs (AMD EPYC).", "Together these used 51 vCPU-minutes."]}}